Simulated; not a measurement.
{"formula": "NiTiO3", "space_group": "R-3", "property": "a structure, formation energy and energy above competing phases from up to four learned potentials", "method": {"name": "a look by learned potentials, starting from the crystal as relaxed in r²SCAN+U (U = 2.4 eV on Ni and 1.4 eV on Ti)", "program": "UPET 0.3.1; MACE 0.3.16; ASE 3.30", "run_in": "the learned potential PET-OMATPES", "as_run": ["Learned potentials relaxed the crystal again, with its symmetry kept, so the structure and all values here come from their relaxations and not from DFT's. They give no moments and no gap. This is PET-OMATPES's structure."], "in_general": "Up to four learned potentials, and not DFT, relax the crystal, its elements and its likeliest competing phases: PET-MAD 1.6 and PET-OMATPES, which learned r²SCAN, and PET-OMat and MACE-MPA-0, which learned PBE. The first that suits it gives the values. None has dispersion or tells magnetic orders apart. For nine in ten dense, nonmagnetic crystals, volume was within 1% of r²SCAN's, and energy above competing phases within 25 meV per atom. ASE relaxes each structure, and our own scripts compare their energies. A gas is taken as a solid, with a fixed correction to r²SCAN's gas in the potentials that learned that functional."}, "notes": ["potential | learned from | space group | volume (Å³ per atom) | formation energy (eV per atom) | height above the lowest mixture (meV per atom) | height above the formula's lowest other listed structure (meV per atom)", "PET-OMATPES learned plain r²SCAN, with no Hubbard U and no fitted references, so its energies aren't on the scale of a ground state in r²SCAN+U.", "Fixed settings of the potentials' relaxations of a crystal and its competing phases, unless a run says otherwise: BFGS moves the atoms and the cell together, in steps of up to 0.15 Å, until the forces are under 0.003 eV/Å or ten energies in a row lie within 0.04 meV per atom. It stops after 300 steps, or fewer in a cell of over 20 atoms, and has then settled only if its energy moved by under 2 meV per atom in the last fifth of those steps."], "caution": "Some of these results are doubtful; see the notes after them.", "structure": {"cell": {"a": 5.042, "c": 13.797}, "sites": [["Ni", "6c", 0, 0, 0.1496], ["Ti", "6c", 0, 0, 0.356], ["O", "18f", 0.0157, 0.7015, 0.2533]], "relaxed_in": "r²SCAN+U (U = 2.4 eV on Ni and 1.4 eV on Ti)", "starting_structure": "a measured one from the Crystallography Open Database"}, "values": {"volume_in_a_learned_potential_at_its_own_relaxed_structure_in_Å³_per_atom": 10.02, "formation_energy_in_a_learned_potential_at_its_own_relaxed_structures_in_eV_per_atom": -2.443, "energy_above_competing_phases_in_a_learned_potential_at_its_own_relaxed_structures_in_meV_per_atom": -7}, "notes_on_the_results": {"notes": ["Learned potentials relaxed the crystal again, with its symmetry kept, so the structure and all values here come from their relaxations and not from DFT's. They give no moments and no gap. This is PET-OMATPES's structure.", "Relaxed NiTiO₃: space group R-3, 10 atoms in the primitive cell, 10.02 Å³ per atom, 5.12 g/cm³", "{\"group\": \"R-3\", \"cell\": {\"a\": 5.026, \"c\": 13.737}, \"sites\": [[\"Ni\", \"6c\", 0, 0, 0.1507], [\"Ti\", \"6c\", 0, 0, 0.356], [\"O\", \"18f\", 0.0134, 0.6997, 0.2527]]}", "Neighbours: Ni has 6 O (3 at 2.04 and 3 at 2.08 Å) [NiO₆ octahedron, angles 80 to 100°]. Ti has 6 O (3 at 1.88 and 3 at 2.10 Å) [TiO₆ octahedron, uneven bonds, angles 79 to 103°]. O has 2 Ti at 1.88 and 2.10 Å and 2 Ni at 2.04 and 2.08 Å. The shortest Ni–Ti distance is 2.82 Å, Ni–Ni 2.93 Å and Ti–Ti 2.97 Å.", "PET-OMATPES | r²SCAN | R-3 | 10.02 | −2.443 | −7 | −6", "PET-OMat | PBE | R-3 | 10.37 | not given | not given | −18", "MACE-MPA-0 | PBE | R-3 | 10.44 | not given | not given | −28", "Each potential's energies are on its own scale. It relaxed the elements too, and the listed phases that were likeliest to compete: 9 compounds of other formulas and 2 other structures of this formula. In PET-OMATPES the energy above these competing phases is −7 meV per atom, which is the height above the mixture.", "PET-MAD is left out, since it learned from calculations without spin. PET-OMat and MACE-MPA-0 learned the oxides and fluorides of Ni with a Hubbard U and the metal without, so those energies can't be compared. Given the above, the following numbers count as no result, and can be far off. PET-MAD gave a volume of 9.75 Å³ per atom, a formation energy of −2.233 eV per atom, a height of 46 meV per atom above the lowest mixture and a height of 74 meV per atom above the formula's lowest other listed structure. PET-OMat gave a formation energy of −1.677 eV per atom and a height of 145 meV per atom above the lowest mixture. MACE-MPA-0 gave a formation energy of −1.598 eV per atom and a height of 189 meV per atom above the lowest mixture.", "In PET-OMATPES, the lowest mixture is 70% Ni₂TiO₄ (from Alexandria, space group Fd-3m) and 30% TiO₂ (from the Materials Project, space group I4_1/amd), by atoms. In PET-OMat, it is 60% TiO₂ (from the Materials Project, space group C2/m), 20% elemental Ni (space group Fm-3m) and 20% elemental O (based on a solid in space group C2/m), by atoms. In MACE-MPA-0, it is 60% TiO₂ (from the Materials Project, space group C2/m), 20% elemental Ni (space group Fm-3m) and 20% elemental O (based on a solid in space group Cmmm, relaxed from C2/m), by atoms. In PET-MAD, it is 54% Ni₁₅Ti₄O₂₄ (from the Materials Project, space group P-3m1), 45% TiO₂ (from the Materials Project, space group I4_1/amd) and 1.2% elemental Ni (space group Fm-3m), by atoms. In PET-OMATPES, the formula's lowest other listed structure is NiTiO₃ (from the Materials Project, space group R3c). In PET-OMat, MACE-MPA-0 and PET-MAD, it is NiTiO₃ (from the Materials Project, space group P1).", "Relaxing the crystal took 12 steps in PET-OMATPES (from PET-OMat's result), 11 steps in PET-OMat and 12 steps in MACE-MPA-0."]}, "run_times": {"this_calculation": ["The learned potentials MACE-MPA-0, PET-MAD, PET-OMat and PET-OMATPES, relaxation in each, 17 runs: from 19 s (10 atoms) to 62 s (30 atoms) on 4 vCPUs (AMD EPYC), summing to 9.6 min."]}}